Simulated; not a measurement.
{"formula": "Dy6CoTe2", "space_group": "P-62m", "property": "orbital make-up of the electronic states", "method": {"name": "r²SCAN+rVV10, with Löwdin's projections of the states", "program": "our DFT code", "known_error": "In our tests on 61 crystals, our DFT code and VASP agreed within 0.05 eV on a centre and 1 point on a share nine times in ten, but another choice of orbitals often changes a share by 10 to 60% of itself, and typically moves a centre by 0.1 eV, or by 0.3 for an early metal's d and 0.7 for a metal's p."}, "notes": ["Our DFT code projects the states on free atoms' orbitals, made orthogonal by Löwdin's method, and our own script averages over energy, so counts and shares are approximate.", "A shell's centre is the mean energy of the middle 80% of its filled states, over all its element's atoms, and its marks are the means around their 10% and 90% points. Its count includes its share of the bonds, so a formally empty shell has one too.", "Energies are from the Fermi level, and states are counted down to −12 eV, or −17 for Dy 5d, Te 5s and Te 5p. A shell may have gaps between its marks, so its centre is a mean and needn't be a level. Weight in a distant band can pull a mark far out, and the centre too.", "Densities of states are of both spins, and are converged to about 5%, except beside narrow peaks and in dips. Those at the Fermi level are averaged over about 0.1 eV, so beside a steep edge they take in its tail.", "The rest of the states lies in shells that aren't named, such as most elements' outer s, or in no orbital, as between the atoms. Most metals' empty p shells aren't projected on, so their neighbours' counts and shares take in part of that weight.", "The d shell of Dy is wide enough to take in part of the neighbours' states, so its weight in the filled states and at the Fermi level can be too high.", "These states are calculated without spin–orbit coupling, which would split Te 5p.", "The remaining notes are on the crystal's structure and ground state.", "Dy is calculated as trivalent, with its 4f electrons held in the core, so their moment and levels are left out. Its PAW file is pslibrary's, regenerated with an added f projector that was set by agreement with VASP.", "The ground state's values with spin–orbit coupling are our DFT code's without it, plus the changes that VASP finds in r²SCAN, since our DFT code can't add it with our PAW files that hold 4f electrons in the core.", "r²SCAN+rVV10 can give a metal moments that are too large, or that the real one lacks, and can choose the wrong order."], "caution": "The crystal's structure or ground state is in some doubt; see the notes after the results.", "structure": {"cell": {"a": 8.263, "c": 3.924}, "sites": [["Dy", "3f", 0.4004, 0, 0], ["Dy", "3g", 0.7653, 0, 0.5], ["Co", "1a", 0, 0, 0], ["Te", "2d", "1/3", "2/3", 0.5]], "relaxed_in": "r²SCAN+rVV10", "starting_structure": "a calculated one from the Materials Project"}, "values": {"filled_shells": {"Dy 5d": {"electrons_per_atom": 2.2, "centre_eV": -1.72, "lower_mark_eV": -5.4, "upper_mark_eV": -0.2}, "Co 3d": {"electrons_per_atom": 7.9, "centre_eV": -1.8, "lower_mark_eV": -2.4, "upper_mark_eV": -0.7}, "Te 5s": {"electrons_per_atom": 1.6, "centre_eV": -12.6, "lower_mark_eV": -12.9, "upper_mark_eV": -11.5}, "Te 5p": {"electrons_per_atom": 4.3, "centre_eV": -4.44, "lower_mark_eV": -5.5, "upper_mark_eV": -2.5}}, "states_at_the_fermi_level_per_eV_per_atom": 0.8, "mean_states_per_eV_per_atom_in_ranges_from_the_fermi_level": {"−1.5 to 0 eV": 0.92, "−0.3 to 0 eV": 0.96, "0 to 0.3 eV": 0.85, "0 to 1.5 eV": 0.79}, "shares_at_the_fermi_level_percent": {"Dy 5d": 77, "Co 3d": 10, "Te 5p": 2, "the rest": 11}, "states_at_the_fermi_level_per_eV_per_atom_of_its_element": {"Dy 5d": 0.93, "Co 3d": 0.74, "Te 5s": 0.008, "Te 5p": 0.06}}, "ground_state": {"method": "r²SCAN+rVV10", "program": "our DFT code", "energy_above_hull_meV_per_atom": 10, "magnetic_order_without_4f_moments": "ferromagnetic", "kind_of_order_is_decided_in_this_method": false}, "notes_on_the_results": {"notes": ["Within 1.5 eV of the Fermi level the density of states, per eV and atom and averaged over about 0.1 eV, is highest (1.53) at −1.35 eV. It stays above half of that from −1.73 to −1.18 eV. Within 1.5 eV of the Fermi level it is lowest (0.57) at +1.00 eV.", "The remaining notes are on the crystal's structure and ground state.", "The magnetic order is undecided, since the lowest states are too close to rank with confidence.", "Spin–orbit coupling takes the ground state's largest spin moment from 0.99 to 0.66 μB, as VASP has it in r²SCAN.", "Its lanthanide's own metal may have a lower magnetic order or stacking than we have counted, which could raise the energy above the hull slightly."]}, "run_times": {"this_property": ["Our DFT code, r²SCAN+rVV10 single point with density of states (9 atoms, 225 k-points, 1,377-point k-mesh for the density of states, spin-polarised): 1.7 min on 16 vCPUs (AMD EPYC)."]}}